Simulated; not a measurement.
{"formula": "Ba3SrNb2O9", "space_group": "P6_3/mmc", "property": "phonon spectrum", "method": {"name": "harmonic phonons by finite displacements in r²SCAN", "program": "Our DFT code for the forces and phonopy 4.13 for the interpolation, with our own scripts for the force constants and sums", "known_error": "In our tests of r²SCAN, 11 of 136 crystals with a measured structure had an imaginary mode, and in 7 crystals whose lowest mode was at 20i to 73i cm⁻¹, VASP's lay within 9 cm⁻¹ of it."}, "notes": ["The force constants are from frozen waves at 4 distinct wavevectors, on a superlattice that is at least 12 Å across.", "The LO–TO splitting is from Born charges and ε∞ found by perturbation theory in our DFT code with r²SCAN.", "The zone's boundary is listed only where a wave doubles the cell.", "The dispersion's lines are in the reciprocal axes of the conventional cell, and run from Γ up to the wave that doubles the primitive cell. A point with * is interpolated, which is least sure for the lowest branches, and can make a real mode imaginary. At ζ = 0 the longitudinal modes have their shift for that direction.", "A negative frequency is an imaginary one.", "The remaining notes are on the crystal's structure and ground state.", "A real form can lie above another if it is made at high pressure or temperature. DFT can also misrank two forms, as r²SCAN puts rutile above anatase, and hcp Co above bcc.", "In a wide-gap oxide of Ti, V, Nb, Ta, Mo or W, the gap in r²SCAN is typically 0 to 15% below the measured edge of absorption, by our tests."], "caution": "Some of these results are doubtful; see the notes after them.", "values": {"has_imaginary_modes": true, "most_imaginary_frequency_cm-1": -117, "most_imaginary_at": "Γ", "highest_frequency_cm-1": 839, "optical_frequencies_at_gamma_cm-1": [-117, -109, -74, -65, -65, -60, -29, -29, 37, 37, 51, 53, 53, 69, 69, 71, 71, 74, 74, 83, 89, 89, 91, 95, 96, 96, 97, 105, 126, 126, 133, 139, 139, 159, 159, 169, 177, 177, 182, 182, 186, 186, 209, 209, 209, 265, 271, 271, 272, 272, 279, 279, 287, 287, 291, 301, 315, 315, 316, 316, 354, 378, 381, 411, 411, 412, 412, 432, 432, 432, 432, 512, 528, 529, 598, 665, 665, 669, 669, 671, 671, 674, 674, 783, 828, 831, 839], "frequencies_at_zone_boundary_cm-1": {"A": [-114, -114, -67, -67, -54, -54, -54, -54, 28, 28, 28, 28, 42, 42, 61, 61, 61, 61, 74, 74, 74, 74, 88, 88, 93, 93, 93, 93, 101, 101, 110, 110, 133, 133, 133, 133, 163, 163, 163, 163, 186, 186, 200, 200, 200, 200, 202, 202, 271, 271, 271, 271, 281, 281, 283, 283, 283, 283, 316, 316, 316, 316, 359, 359, 380, 380, 412, 412, 412, 412, 432, 432, 432, 432, 528, 528, 598, 598, 667, 667, 667, 667, 673, 673, 673, 673, 822, 822, 836, 836], "M": [-63, -40, -39, -38, 27, 47, 53, 65, 65, 66, 66, 69, 70, 70, 78, 82, 84, 85, 90, 90, 92, 94, 101, 107, 110, 110, 115, 126, 128, 129, 130, 130, 135, 143, 155, 156, 166, 167, 177, 178, 190, 190, 199, 216, 217, 223, 225, 236, 244, 246, 251, 259, 260, 266, 275, 278, 296, 297, 322, 325, 326, 329, 347, 350, 398, 398, 417, 418, 430, 431, 441, 445, 448, 459, 472, 480, 489, 495, 667, 671, 672, 675, 697, 716, 763, 775, 794, 800, 810, 824], "L": [-60, -60, -28, -28, 51, 51, 52, 52, 67, 67, 67, 67, 70, 70, 82, 82, 84, 84, 89, 89, 97, 97, 98, 98, 112, 112, 118, 118, 124, 124, 135, 135, 136, 136, 164, 164, 165, 165, 172, 172, 192, 192, 206, 206, 224, 224, 225, 225, 248, 248, 251, 251, 265, 265, 282, 282, 293, 293, 323, 323, 328, 328, 349, 349, 398, 398, 418, 418, 430, 430, 443, 443, 452, 452, 477, 477, 492, 492, 669, 669, 674, 674, 705, 705, 772, 772, 795, 795, 818, 818]}, "dispersion_cm-1": {"(ζ, 0, 0)": {"ζ = 0": [-117, -109, -74, -65, -65, -60, -29, -29, 0, 0, 0, 37, 37, 51, 53, 53, 69, 69, 71, 71, 74, 83, 88, 89, 91, 95, 96, 96, 97, 105, 126, 126, 132, 133, 139, 147, 159, 159, 169, 177, 182, 182, 186, 186, 209, 209, 209, 222, 265, 271, 271, 272, 276, 279, 279, 287, 287, 291, 301, 315, 316, 316, 354, 378, 378, 381, 411, 412, 412, 418, 432, 432, 432, 432, 512, 528, 529, 598, 665, 665, 669, 671, 671, 674, 674, 781, 783, 828, 831, 839], "ζ = 1/4*": [-86, -75, -68, -49, 28, 38, 44, 46, 46, 53, 57, 66, 68, 70, 73, 76, 78, 82, 83, 86, 86, 88, 91, 91, 95, 95, 96, 99, 107, 116, 122, 126, 135, 140, 142, 147, 157, 161, 167, 178, 184, 194, 204, 206, 207, 207, 212, 225, 259, 261, 265, 267, 273, 275, 276, 282, 285, 295, 310, 317, 321, 337, 343, 363, 399, 404, 406, 406, 423, 431, 431, 435, 436, 439, 491, 514, 516, 516, 666, 670, 672, 675, 685, 699, 731, 781, 785, 816, 820, 832], "ζ = 1/2": [-63, -40, -39, -38, 27, 47, 53, 65, 65, 66, 66, 69, 70, 70, 78, 82, 84, 85, 90, 90, 92, 94, 101, 107, 110, 110, 115, 126, 128, 129, 130, 130, 135, 143, 155, 156, 166, 167, 177, 178, 190, 190, 199, 216, 217, 223, 225, 236, 244, 246, 251, 259, 260, 266, 275, 278, 296, 297, 322, 325, 326, 329, 347, 350, 398, 398, 417, 418, 430, 431, 441, 445, 448, 459, 472, 480, 489, 495, 667, 671, 672, 675, 697, 716, 763, 775, 794, 800, 810, 824]}, "(ζ, ζ, 0)": {"ζ = 0": [-117, -109, -74, -65, -65, -60, -29, -29, 0, 0, 0, 37, 37, 51, 53, 53, 69, 69, 71, 71, 74, 83, 88, 89, 91, 95, 96, 96, 97, 105, 126, 126, 132, 133, 139, 147, 159, 159, 169, 177, 182, 182, 186, 186, 209, 209, 209, 222, 265, 271, 271, 272, 276, 279, 279, 287, 287, 291, 301, 315, 316, 316, 354, 378, 378, 381, 411, 412, 412, 418, 432, 432, 432, 432, 512, 528, 529, 598, 665, 665, 669, 671, 671, 674, 674, 781, 783, 828, 831, 839], "ζ = 1/3*": [-23, 40, 40, 47, 47, 56, 68, 69, 69, 70, 70, 72, 72, 73, 77, 79, 86, 91, 91, 91, 91, 91, 97, 97, 109, 115, 115, 124, 129, 129, 129, 138, 138, 148, 155, 155, 156, 156, 172, 172, 189, 206, 206, 206, 213, 233, 237, 237, 247, 247, 260, 268, 268, 270, 274, 276, 287, 287, 321, 321, 332, 333, 346, 346, 378, 378, 423, 424, 431, 435, 453, 453, 459, 459, 470, 470, 483, 483, 674, 674, 674, 674, 697, 718, 777, 777, 783, 804, 810, 810], "ζ = 1/2": [-63, -40, -39, -38, 27, 47, 53, 65, 65, 66, 66, 69, 70, 70, 78, 82, 84, 85, 90, 90, 92, 94, 101, 107, 110, 110, 115, 126, 128, 129, 130, 130, 135, 143, 155, 156, 166, 167, 177, 178, 190, 190, 199, 216, 217, 223, 225, 236, 244, 246, 251, 259, 260, 266, 275, 278, 296, 297, 322, 325, 326, 329, 347, 350, 398, 398, 417, 418, 430, 431, 441, 445, 448, 459, 472, 480, 489, 495, 667, 671, 672, 675, 697, 716, 763, 775, 794, 800, 810, 824]}, "(0, 0, ζ)": {"ζ = 0": [-117, -109, -74, -65, -65, -60, -29, -29, 0, 0, 0, 37, 37, 51, 53, 53, 69, 69, 71, 71, 74, 74, 86, 89, 89, 91, 96, 96, 97, 103, 105, 126, 126, 133, 139, 139, 159, 159, 169, 177, 177, 182, 182, 186, 186, 209, 209, 229, 265, 271, 271, 272, 272, 279, 279, 287, 287, 291, 315, 315, 316, 316, 354, 364, 378, 381, 411, 411, 412, 412, 432, 432, 432, 432, 528, 529, 598, 598, 665, 665, 669, 669, 671, 671, 674, 674, 819, 828, 831, 839], "ζ = 1/4*": [-116, -111, -72, -62, -62, -62, -40, -40, 15, 15, 24, 37, 37, 49, 55, 55, 67, 67, 72, 72, 74, 74, 86, 90, 90, 90, 95, 95, 98, 104, 105, 122, 128, 128, 138, 138, 160, 160, 169, 169, 181, 186, 186, 191, 191, 207, 207, 220, 271, 271, 271, 271, 271, 280, 280, 286, 286, 288, 315, 315, 316, 316, 356, 362, 379, 381, 411, 411, 412, 412, 432, 432, 432, 432, 528, 528, 598, 598, 666, 666, 668, 668, 672, 672, 674, 674, 820, 825, 833, 838], "ζ = 1/2": [-114, -114, -67, -67, -54, -54, -54, -54, 28, 28, 28, 28, 42, 42, 61, 61, 61, 61, 74, 74, 74, 74, 88, 88, 93, 93, 93, 93, 101, 101, 110, 110, 133, 133, 133, 133, 163, 163, 163, 163, 186, 186, 200, 200, 200, 200, 202, 202, 271, 271, 271, 271, 281, 281, 283, 283, 283, 283, 316, 316, 316, 316, 359, 359, 380, 380, 412, 412, 412, 412, 432, 432, 432, 432, 528, 528, 598, 598, 667, 667, 667, 667, 673, 673, 673, 673, 822, 822, 836, 836]}}, "density_of_states": {"bin_width_cm-1": 50, "percent_of_modes": [4, 20, 11, 9, 7, 10, 6, 3, 8, 4, 2, 0, 0, 6, 1, 3, 3], "percent_imaginary": 4.1}, "mean_frequency_cm-1": null, "zero_point_energy_meV_per_atom": null, "vibrational_entropy_J_per_K_mol_atoms": null, "isochoric_heat_capacity_J_per_K_mol_atoms": null}, "structure": {"cell": {"a": 6.022, "c": 15.871}, "sites": [["Ba", "2b", 0, 0, 0.25], ["Ba", "4f", "1/3", "2/3", 0.1257], ["Sr", "2a", 0, 0, 0], ["Nb", "4f", "1/3", "2/3", 0.6559], ["O", "6h", 0.5167, 0.0334, 0.25], ["O", "12k", 0.1728, 0.3456, 0.6026]], "relaxed_in": "r²SCAN", "starting_structure": "a calculated one from the Materials Project"}, "ground_state": {"method": "r²SCAN", "program": "our DFT code", "energy_above_hull_meV_per_atom": 13, "magnetic_order": "none"}, "notes_on_the_results": {"notes": ["There are imaginary modes at 4 of the 4 wavevectors that were calculated. The lowest calculated mode is 117i cm⁻¹ at Γ. It has 100% of its kinetic energy on O, and moves the atoms mostly perpendicular to c. O moves furthest. So the crystal would distort at 0 K, unless zero-point motion prevents it. Heat can make such a structure stable, which harmonic phonons can't show.", "The optical frequencies at Γ are without the shift of the longitudinal modes, which takes none above the highest.", "The sums over the modes don't count as values, since they need every mode to be real. With every imaginary mode, which is 4.1% of all, taken as a real one of the same size, the sums over the zone give a mean frequency of 280 cm⁻¹, a zero-point energy of 52.1 meV per atom, and at 298 K an entropy of 28.8 and a heat capacity of 20.6 J/(K·mol of atoms). The lowest gap in the spectrum runs from 237 to 244 cm⁻¹.", "The remaining notes are on the crystal's structure and ground state.", "The crystal lies 13 meV per atom above another structure of this formula, a measured one (COD 2020161) in space group P6_3/m."]}, "run_times": {"this_property": ["Our DFT code, r²SCAN single point (30 atoms, 32 k-points): 24 s on 4 vCPUs (AMD EPYC).", "Our DFT code, r²SCAN single point, 49 runs: from 15 s (30 atoms, 32 k-points) to 64 s (60 atoms, 16 k-points) on 16 vCPUs, summing to 28 min.", "Our DFT code, r²SCAN DFPT permittivity and Born charges with their ground state (30 atoms, 32 k-points, further k-points of its own for the field's response): 30 s on 16 vCPUs (AMD EPYC).", "phonopy, phonon spectrum and thermal properties from given force constants (30 atoms): 5 s on 4 vCPUs (AMD EPYC).", "phonopy, phonon density of states from given force constants (30 atoms): 3 s on 4 vCPUs (AMD EPYC).", "phonopy, phonon dispersion from given force constants (30 atoms): 2 s on 4 vCPUs (AMD EPYC).", "Together these used 7.7 vCPU-hours."]}}